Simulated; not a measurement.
{"formula": "CeV3(BO3)4", "space_group": "R32", "property": "effective masses", "method": {"name": "r²SCAN+U without spin–orbit coupling or phonons, as the bare bands' conductivity masses, averaged over each edge's carriers at 300 K", "program": "The DFT code and BoltzTraP2 26.3.1"}, "notes": ["A carrier's mass is the harmonic mean over directions.", "The distance to the next band is the least at one k-point, among the states within 0.1 eV of the edge.", "The moments are held in their order, which a real crystal may have lost at 300 K. Another order, even of nearly the same energy, can halve or double a heavy mass.", "Values are capped at 50 mₑ. A heavier mass is only rough, and the interpolation's noise can make it far too light.", "These masses can depend strongly on the U, and with the same U two codes differed by a quarter in one of our tests. Real carriers in such a crystal may hop as small polarons, which are left out.", "The remaining notes are on the crystal's structure and ground state.", "In our tests on oxides, the gap in r²SCAN with a U missed measured ones by 0.5 eV on average, and was about as often too wide as too narrow.", "r²SCAN+U can choose the wrong magnetic order, or give one to a crystal that really has none."], "caution": "Some of these results are doubtful; see the notes after them.", "values": {"electron_mass_mₑ": 36, "electron_masses_by_direction_mₑ": {"in the ab plane": 46, "along c": 25}, "electron_density_of_states_mass_mₑ": 13, "effective_density_of_conduction_states_at_300_K_per_cm3": 1.2e+21, "distance_to_the_next_conduction_band_of_its_spin_eV": 0.01, "hole_mass_mₑ": "over 50", "hole_masses_by_direction_mₑ": {"in the ab plane": "over 50", "along c": "over 50"}, "hole_density_of_states_mass_mₑ": 32, "effective_density_of_valence_states_at_300_K_per_cm3": 4.6e+21, "distance_to_the_next_valence_band_of_its_spin_eV": 0.7}, "structure": {"cell": {"a": 9.636, "c": 7.657}, "sites": [["Ce", "3a", 0, 0, 0], ["V", "9d", 0.5536, 0, 0], ["B", "3b", 0, 0, 0.5], ["B", "9e", 0.444, 0, 0.5], ["O", "9e", 0.5877, 0, 0.5], ["O", "9e", 0.8565, 0, 0.5], ["O", "18f", 0.0269, 0.2164, 0.1864]], "relaxed_in": "r²SCAN+U (U = 1 eV on Ce and 1 eV on V)", "starting_structure": "a calculated one from the Alexandria database"}, "ground_state": {"method": "r²SCAN+U", "program": "dft", "energy_above_hull_meV_per_atom": 19, "magnetic_order": "antiferromagnetic"}, "notes_on_the_results": {"notes": ["Holes: 22000 mₑ in the ab plane and 16000 along c, with a harmonic mean of 20000. Their density-of-states mass, with all bands and valleys, is 32.0 mₑ. At the edge's own wavevector, the next band of its spin lies 0.70 eV lower. Among the states within 0.1 eV of the edge, that vertical distance is no smaller.", "The gap of these bands, 0.93 eV, is well under HSE06's, 2.96, but HSE06 can overstate the gaps of such compounds, so either may be the nearer.", "The conduction band may be cerium's 4f, which r²SCAN misplaces.", "The magnetic cell is twice as large as the crystal's primitive cell. That folds the bands, so the next band can be the same one, brought from another wavevector."], "on_the_method": {"known_error": "We have no test on magnets or on bands as narrow as its electrons' and holes', whose masses depend strongly on the functional and the U, and whose real carriers often hop as small polarons."}}, "run_times": {"this_property": ["r²SCAN+U single point with band energies, 5 runs (40 atoms, 108 k-points, spin-polarised): from 96 s (bands at 26 k-points) to 6.8 min (bands at 320 k-points) on 16 vCPUs (AMD EPYC), summing to 21 min.", "BoltzTraP2, band interpolation and Boltzmann transport (40 atoms, 8 bands, 36 irreducible k-points): 4 s on 4 vCPUs (AMD EPYC).", "Together these used 5.7 vCPU-hours."]}}